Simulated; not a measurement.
{"formula": "C20H10F8O4", "space_group": "P-1", "property": "refractive index and optical absorption", "method": {"name": "r²SCAN+rVV10 by independent particles, moved to HSE06's gap, without excitons, local fields, phonons or spin–orbit coupling", "program": "dft", "known_error": "In our tests on three crystals of molecules or rare-gas atoms the refractive index was 6 to 9% too high, partly because their relaxed cells are denser than the measured ones."}, "notes": ["Local fields, which are strong in a molecule or a molecular ion, would lower the index most along its bonds, and can halve the birefringence, though they hardly changed a carbonate's.", "The onsets rest on HSE06's gap, which is too narrow in such crystals, and leave out excitons, which lower a real edge and so take back much of that error, or reverse it. In our two tests, that gap lay 0.3 and 0.4 eV above the measured edge of absorption.", "Coordinates of k are in the reciprocal axes of the conventional cell.", "The remaining notes are on the crystal's structure and ground state.", "In a crystal of molecules, the gap in r²SCAN+rVV10 was typically 35 to 45% narrower than by G₀W₀ in our tests."], "caution": "The crystal's structure or ground state is in some doubt; see the notes after the results.", "values": {"refractive_index_at_long_wavelengths": 1.75, "electronic_permittivity": 3.07, "refractive_index_at_589_nm": 1.82, "refractive_index_at_589_nm_by_polarisation": {"at 48° from a": 1.66, "at 23° from b": 1.82, "at 27° from c": 1.98}, "birefringence_at_long_wavelengths": 0.242, "birefringence_at_589_nm": 0.318, "abbe_number": 12, "onset_of_direct_absorption_at_1_per_μm_eV": 3.43, "onset_above_band_gap_eV": 0.14, "onset_of_direct_absorption_at_10_per_μm_eV": 3.44, "direct_absorption_at_589_nm_per_μm": 0, "efficiency_of_an_ideal_solar_cell_0.5_μm_thick_by_direct_absorption_percent": 1.5}, "structure": {"cell": {"a": 4.45, "b": 5.555, "c": 17.761, "alpha": 93.5, "beta": 95.01, "gamma": 102.27}, "sites": [["C", "2i", 0.0621, 0.1125, 0.4837], ["C", "2i", 0.2707, 0.1261, 0.4327], ["C", "2i", 0.303, 0.5344, 0.1128], ["C", "2i", 0.2879, 0.4526, 0.6892], ["C", "2i", 0.3092, 0.7125, 0.8106], ["C", "2i", 0.3893, 0.3608, 0.4014], ["C", "2i", 0.3872, 0.3383, 0.0748], ["C", "2i", 0.4078, 0.6044, 0.1885], ["C", "2i", 0.3966, 0.5179, 0.7715], ["C", "2i", 0.4159, 0.7831, 0.8859], ["H", "2i", 0.0164, 0.7228, 0.4983], ["H", "2i", 0.0371, 0.4177, 0.6792], ["H", "2i", 0.3023, 0.2821, 0.0161], ["H", "2i", 0.3558, 0.9661, 0.414], ["H", "2i", 0.3668, 0.2921, 0.6673], ["O", "2i", 0.3143, 0.5549, 0.4169], ["O", "2i", 0.4047, 0.6642, 0.6483], ["F", "2i", 0.1166, 0.6606, 0.0767], ["F", "2i", 0.1188, 0.8352, 0.7747], ["F", "2i", 0.3123, 0.7919, 0.223], ["F", "2i", 0.3208, 0.9702, 0.9207]], "relaxed_in": "r²SCAN+rVV10", "starting_structure": "a measured one from the Crystallography Open Database"}, "ground_state": {"method": "r²SCAN+rVV10", "program": "dft", "energy_above_hull_meV_per_atom": 333, "magnetic_order": "none"}, "notes_on_the_results": {"notes": ["Every transition is moved up by 0.75 eV, which makes the least direct gap 3.43 eV, as in HSE06. The band gap in HSE06 is 3.29 eV, and without phonons nothing is absorbed between the two.", "The transition across r²SCAN+rVV10's least direct gap, at the zone-boundary point k = (0, 0, 0.5), is allowed: its Kane energy 2|p|²/m is 1.78 eV, as a mean over polarisations.", "Some polarisation reaches 1 per μm at 3.43 eV, and each has done so by 4.16 eV. But they don't all reach it at once until 4.88 eV.", "Up to 10 eV, the mean ε₂, smoothed by 0.1 eV, has peaks of 3.1 at 3.9 eV, 5.0 at 6.1 eV, 2.2 at 6.7 eV and 0.65 at 8.1 eV.", "The remaining notes are on the crystal's structure and ground state.", "Its volume ends 10% smaller and its cell's a ends 13% shorter than in the measured structure from which it began. The calculation leaves out thermal and zero-point expansion."]}, "run_times": {"this_property": ["HSE06 single point with band energies (42 atoms, 24 k-points, bands at 5 k-points): 43 s on 32 vCPUs (Intel Xeon).", "r²SCAN+rVV10 single point with independent-particle optics (42 atoms, 40 k-points, 20-point k-mesh for the optics, 188 bands, k·p interpolation between the k-points): 57 s on 16 vCPUs (Intel Xeon).", "r²SCAN+rVV10 single point with independent-particle optics (42 atoms, 40 k-points, 1 k-point for the optics, 60 empty bands): 35 s on 16 vCPUs (Intel Xeon).", "Together these used 47 vCPU-minutes."]}}